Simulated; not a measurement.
{"formula": "K3La3ZrSe8", "space_group": "R-3m", "property": "relaxed structure and formation energy", "method": {"name": "r²SCAN+rVV10", "program": "dft"}, "notes": ["A learned potential took the relaxation's first steps, and DFT finished it. No distortion of lower symmetry was looked for, except any that an order of spins or orbitals brings, so the crystal may be unstable against one.", "The hull is built from a list of measured and predicted phases of these elements, in the same method. Most of those were relaxed by a learned potential and then loosely by DFT, which in a few left the potential's cell as it was.", "In our tests the cohesive energies of 22 transition metals missed by 0.4 eV per atom on average, and a compound carries its elements' errors in proportion.", "A label such as Se1 counts that element's sites, in the structure's order.", "Our list of phases has no other structure of this formula, so none was compared.", "The gap in r²SCAN+rVV10 is typically 20 to 30% too narrow, by our tests."], "structure": {"cell": {"a": 8.589, "c": 22.922}, "sites": [["K", "9d", 0.5, 0, 0.5], ["La", "9e", 0.5, 0, 0], ["Zr", "3a", 0, 0, 0], ["Se", "6c", 0, 0, 0.2607], ["Se", "18h", 0.1525, 0.8475, 0.0672]], "relaxed_in": "r²SCAN+rVV10", "before_relaxation": {"source": "a calculated one from the Alexandria database", "space_group": "R-3m", "cell": {"a": 8.641, "c": 23.408}, "sites": [["K", "9d", 0.5, 0, 0.5], ["La", "9e", 0.5, 0, 0], ["Zr", "3a", 0, 0, 0], ["Se", "6c", 0, 0, 0.2621], ["Se", "18h", 0.1528, 0.8472, 0.066]]}}, "values": {"formation_energy_eV_per_atom": -1.966, "energy_above_hull_meV_per_atom": 31, "cohesive_energy_eV_per_atom": 4.84, "band_gap_eV": 2.03, "gap_is_direct": true, "least_direct_gap_eV": 2.03, "density_g_per_cm3": 4.28, "volume_Å3_per_atom": 32.54, "magnetic_order": "none", "dimensions_of_bonding": 3, "is_polar": false, "nearest_neighbours_Å": {"Zr–Se": 2.74, "La–Se": 2.99, "K–Se": 3.29}, "neighbours": {"K": "6 Se (2 at 3.29 and 4 at 3.30 Å) [KSe₆ octahedron, angles 73 to 107°]", "La": "6 Se (2 at 2.99 and 4 at 3.01 Å) [LaSe₆ octahedron, angles 79 to 101°]", "Zr": "6 Se at 2.74 Å [ZrSe₆ octahedron]", "Se1": "3 La at 2.99 Å and 3 K at 3.29 Å", "Se2": "1 Zr at 2.74 Å, 2 La at 3.01 Å and 2 K at 3.30 Å"}, "lowest_mixture_of_other_formulas": [{"formula": "KLaSe2", "space_group": "R-3m", "share_of_atoms": 0.533, "formation_energy_eV_per_atom": -2.097, "structure_is_by_analogy": true}, {"formula": "La2ZrSe5", "space_group": "Pnma", "share_of_atoms": 0.267, "formation_energy_eV_per_atom": -2.102, "structure_is_from": "the Materials Project"}, {"formula": "K2ZrSe3", "space_group": "C2/m", "share_of_atoms": 0.2, "formation_energy_eV_per_atom": -1.59, "structure_is_by_analogy": true}], "energy_above_that_mixture_meV_per_atom": 31}, "notes_on_the_results": {"notes": ["Through its 6 Se, La shares edges with 4 La and 2 Zr. Through its 6 Se, Zr shares edges with 6 La. That count leaves out K.", "The formation energy is relative to bcc K, double hcp La, ω-Zr (lower in r²SCAN+rVV10 than its usual form) and trigonal Se.", "No moments survive from a start with parallel spins.", "The band gap is direct, at Γ."], "on_the_method": {"known_error": "On compounds with a large volume per atom in our tests, it missed measured formation enthalpies by 0.06 eV per atom and volumes by 1.7% on average. Its competing phases and elements may have used any of our builds. Put on one zero, their energies agreed within 0.13 meV per atom in nine of ten, but about one magnetic run in fifty ended in another state."}}, "run_times": {"relaxation_and_ground_state": ["The learned potential PET-MAD, first guess at the structure, which DFT may not use (15 atoms): 11 s on 4 vCPUs (Intel Xeon).", "r²SCAN+rVV10 single point, 2 runs (15 atoms): 24 s (25 k-points, spin-polarised) and 34 s (108 k-points) on 4 vCPUs (Intel Xeon).", "r²SCAN+rVV10 relaxation (15 atoms, 25 k-points, 5 steps): 10 s on 16 vCPUs (Intel Xeon).", "r²SCAN+rVV10 single point with band energies (15 atoms, 25 k-points, bands at 35 k-points): 10 s on 16 vCPUs (Intel Xeon).", "r²SCAN+rVV10 single point with band energies (15 atoms, 25 k-points, bands at 3 k-points): 17 s on 4 vCPUs (Intel Xeon).", "Together these used 11 vCPU-minutes."]}}